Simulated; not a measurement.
{"formula": "PdSi", "space_group": "P4/nmm", "property": "optical response and colour of a metal", "method": {"name": "r²SCAN", "program": "dft", "known_error": "In our tests on 21 metals, its reflectance near 633 nm missed the measured one by 4 percentage points in the median, but by 19 to 28 in copper, TiN and AuAl₂, and in an earlier test by 38 in VN."}, "notes": ["The spectrum is that of independent particles, without local fields or spin–orbit coupling. The free electrons' damping isn't calculated, but taken as 0.1 eV. The transitions between bands are smeared by 0.1 eV, and their lifetimes, which would smooth peaks and dips, are left out.", "A reflectance is a flat surface's at normal incidence, and the colour is that of its mirror reflection in daylight. They and ε are means over polarisations. The film is free-standing and has that mean ε, and the sunlight is AM1.5G. The sphere is far smaller than the wavelength, and a value for a range is a mean over photon energy. The dip is the lowest clear local minimum from 390 to 750 nm, and its place is only rough.", "The lowest plasmon is taken as the first energy at which ε₁ rises through zero with an ε₂ under 2, or under 5 if that zero is sharp. The strongest peak of energy loss can lie far higher. Over 8 eV ε₁ often grazes zero, so the plasmon can be many eV wide, and another zero could have counted. Its energy hasn't been tested against measurement."], "structure": {"origin_choice": 2, "cell": {"a": 3.376, "c": 4.985}, "sites": [["Pd", "2c", 0.25, 0.25, 0.1666], ["Si", "2c", 0.25, 0.25, 0.6577]], "relaxed_in": "r²SCAN", "starting_structure": "a calculated one from the Alexandria database"}, "values": {"unscreened_plasma_energy_of_free_electrons_eV": 5.43, "least_unscreened_plasma_energy_over_polarisations_eV": 5.15, "polarisation_of_plasmon_and_onset": "along c", "lowest_plasmon_eV": 20.32, "interband_onset_eV": null, "reflectance_percent": {"450 nm": 56, "550 nm": 46, "633 nm": 46, "650 nm": 47}, "permittivity_at_633_nm": {"ε1": 5.3, "ε2": 16}, "dip_in_reflectance": {"wavelength_nm": 570, "reflectance_percent": 45}, "interband_ε2": {"0.5 eV": 15, "0.75 eV": 16, "1 eV": 21, "1.25 eV": 22, "1.5 eV": 20, "2 eV": 16, "3 eV": 17, "5 eV": 8.8}, "colour_CIELAB": {"L*": 74, "a*": 2, "b*": -9, "C*": 9}, "sunlight_absorbed_by_an_opaque_piece_percent": 45, "daylight_through_a_10_nm_film_percent": 25, "width_of_hyperbolic_range_eV": 0.0, "absorption_of_a_small_sphere_in_water_um2_per_um3": {"400 to 700 nm": 11, "700 to 1350 nm": 6.5}, "mean_interband_ε2_from_800_to_2500_nm": 19}, "ground_state": {"method": "r²SCAN", "program": "dft", "energy_above_hull_meV_per_atom": 60, "magnetic_order": "none"}, "notes_on_the_results": {"notes": ["The free electrons' plasma energy is 5.43 eV (5.1 across c and 6.0 along c). The plasmon is given for light polarised along c, where the crystal conducts best. That polarisation's ε₁ first rises through zero at 1.50 eV, but with an ε₂ of 16 that is too damped to count as a plasmon. The lowest zero that is sharp, or has little loss, is the plasmon at 20.32 eV.", "Up to 8 eV, the mean ε₂ of the transitions between bands has local peaks of 22 at 1.2 eV and 27 at 2.6 eV. For light polarised along c, the ε₂ of the transitions between bands is already over 1 at 0.3 eV, the lowest energy that is looked at, so no onset is given. A clear window, in which it stays under 1 just above the plasmon, is looked for only where the plasmon lies under 5 eV.", "At 633 nm, depending on the polarisation, it reflects 47% across c and 45% along c, a contrast of 2 points.", "The absorption of a small sphere of it in water has no strong, clear peak between 0.5 and 5 eV, but rises to 57 μm² per μm³ by 5 eV. The sphere's plasmon needs ε₁ near −3.5 and a small ε₂.", "From 2.65 eV to 4.59 eV, ε₁ is negative for one polarisation and positive for another, and that is the widest of several such stretches. But to count as hyperbolic it has to be larger in size than ε₂ in both, and no such range is 0.05 eV wide. Within that stretch it comes nearest at 3.16 eV, where ε is −5.2 + 16i across c and 4.3 + 14i along c.", "The remaining notes are on the crystal's structure and ground state.", "Another structure of this formula, a measured one (COD 1527349) in space group Pnma, lies 56 meV per atom below the crystal."]}, "run_times": {"this_property": ["r²SCAN single point with independent-particle optics (4 atoms, 972 k-points, 29 empty bands): 4.9 min on 4 vCPUs (AMD EPYC)."]}}